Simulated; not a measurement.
{"formula": "Sc4Rh3", "space_group": "R-3m", "property": "Bader charges", "method": {"name": "r²SCAN, with Bader's analysis of the density", "program": "our DFT code", "known_error": "In our tests on over 100 crystals, our DFT code's and VASP's mean charges of an element differed by 0.01 e in the median, and by about 0.3 e at most, in perchlorates, where our DFT code's match a calculation with all the electrons."}, "notes": ["Sites are numbered by element in the order of the structure's list, and are given only where an element's atoms differ by 0.05 e or more.", "A Bader charge is not an oxidation state: in a salt it's usually smaller, and in an alloy it also counts how the atoms share the space.", "Our own script averages the atoms' charges, and gives any maximum of the density on a bond between two like atoms of a non-metal or metalloid to those atoms.", "Electrons between the atoms, as in an electride, count as an atom's unless the density has a maximum there."], "values": {"mean_charges_e": {"Sc": 1.49, "Rh": -1.99}, "charges_of_unlike_sites_e": {"Rh1": -1.55, "Rh2": -2.21}, "mean_basin_volumes_Å3": {"Sc": 11.6, "Rh": 27.9}}, "structure": {"cell": {"a": 4.506, "c": 22.202}, "sites": [["Sc", "6c", 0, 0, 0.1262], ["Sc", "6c", 0, 0, 0.3773], ["Rh", "3a", 0, 0, 0], ["Rh", "6c", 0, 0, 0.2517]], "relaxed_in": "r²SCAN", "starting_structure": "a calculated one from the Alexandria database"}, "ground_state": {"method": "r²SCAN", "program": "our DFT code", "energy_above_hull_meV_per_atom": 39, "magnetic_order": "none"}, "run_times": {"this_property": ["Our DFT code, r²SCAN single point with Bader charges (7 atoms, 864 k-points): 19 s on 4 vCPUs (AMD EPYC)."]}}